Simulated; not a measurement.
{"formula": "Nb3V(PO4)6", "space_group": "P1", "property": "electric field gradients and quadrupole couplings", "method": {"name": "r²SCAN+U (U = 1 eV on V)", "program": "dft", "known_error": "In our tests on 74 crystals, none a known magnet or with a U, 83 quadrupole couplings lay typically 10% from the measured ones, but small ones can be far off, and in four salts with nearly degenerate d orbitals Fe's Mössbauer splittings were mostly 1.6 to 3 times too large."}, "notes": ["The gradients are for atoms at rest. Vzz is the tensor's principal value of largest size. A coupling is the size of eQVzz/h, for the isotope's tabulated quadrupole moment Q (Stone, IAEA, INDC(NDS)-0833, 2021). A site's number counts its element's sites in the structure's order.", "The gradients are those of the magnetic state, whose order, uneven filling of the orbitals or slight distortion can give a site a gradient or an asymmetry that the structure's symmetry forbids. Where it makes a site's atoms differ, the largest is given. An NQR line leaves out the hyperfine field of that order, which would split it.", "The remaining notes are on the crystal's structure and ground state.", "In our tests on oxides, the gap in r²SCAN with a U missed measured ones by 0.5 eV on average, and was about as often too wide as too narrow.", "r²SCAN+U can choose the wrong magnetic order, or give one to a crystal that really has none.", "With a U, an order of the d orbitals can distort a crystal far more than it really does."], "caution": "The crystal's structure or ground state is in some doubt; see the notes after the results.", "values": {"sites": {"Nb1": {"Vzz_1e21_V_per_m2": 1.83, "asymmetry": 0.09, "Vzz_axis": "at 54° to its shortest bond (to O)", "isotope": "93Nb", "quadrupole_coupling_size_MHz": 14.2, "highest_NQR_line_MHz": 2.36}, "Nb2": {"Vzz_1e21_V_per_m2": 2.46, "asymmetry": 0.03, "Vzz_axis": "at 56° to its shortest bond (to O)", "isotope": "93Nb", "quadrupole_coupling_size_MHz": 19.1, "highest_NQR_line_MHz": 3.18}, "Nb3": {"Vzz_1e21_V_per_m2": 0.94, "asymmetry": 0.09, "Vzz_axis": "at 55° to its shortest bond (to O)", "isotope": "93Nb", "quadrupole_coupling_size_MHz": 7.25, "highest_NQR_line_MHz": 1.21}, "V": {"Vzz_1e21_V_per_m2": 8.08, "asymmetry": 0.05, "isotope": "51V", "quadrupole_coupling_size_MHz": 10.2, "highest_NQR_line_MHz": 2.18}, "P1": {"Vzz_1e21_V_per_m2": -3.39, "asymmetry": 0.27}, "P2": {"Vzz_1e21_V_per_m2": -2.91, "asymmetry": 0.34}, "P3": {"Vzz_1e21_V_per_m2": -3.46, "asymmetry": 0.24}, "P4": {"Vzz_1e21_V_per_m2": -2.85, "asymmetry": 0.34}, "P5": {"Vzz_1e21_V_per_m2": -3.49, "asymmetry": 0.27}, "P6": {"Vzz_1e21_V_per_m2": -2.93, "asymmetry": 0.35}, "O1": {"Vzz_1e21_V_per_m2": 9.35, "asymmetry": 0.07, "isotope": "17O", "quadrupole_coupling_size_MHz": 5.79, "highest_NQR_line_MHz": 1.73}, "O2": {"Vzz_1e21_V_per_m2": 9.72, "asymmetry": 0.09, "isotope": "17O", "quadrupole_coupling_size_MHz": 6.01, "highest_NQR_line_MHz": 1.8}, "O3": {"Vzz_1e21_V_per_m2": 9.71, "asymmetry": 0.1, "isotope": "17O", "quadrupole_coupling_size_MHz": 6.01, "highest_NQR_line_MHz": 1.8}, "O4": {"Vzz_1e21_V_per_m2": 9.33, "asymmetry": 0.04, "isotope": "17O", "quadrupole_coupling_size_MHz": 5.77, "highest_NQR_line_MHz": 1.73}, "O5": {"Vzz_1e21_V_per_m2": 9.66, "asymmetry": 0.09, "isotope": "17O", "quadrupole_coupling_size_MHz": 5.98, "highest_NQR_line_MHz": 1.79}, "O6": {"Vzz_1e21_V_per_m2": 9.53, "asymmetry": 0.06, "isotope": "17O", "quadrupole_coupling_size_MHz": 5.9, "highest_NQR_line_MHz": 1.77}, "O7": {"Vzz_1e21_V_per_m2": 9.42, "asymmetry": 0.06, "isotope": "17O", "quadrupole_coupling_size_MHz": 5.83, "highest_NQR_line_MHz": 1.75}, "O8": {"Vzz_1e21_V_per_m2": 9.5, "asymmetry": 0.11, "isotope": "17O", "quadrupole_coupling_size_MHz": 5.88, "highest_NQR_line_MHz": 1.76}, "O9": {"Vzz_1e21_V_per_m2": 9.75, "asymmetry": 0.1, "isotope": "17O", "quadrupole_coupling_size_MHz": 6.03, "highest_NQR_line_MHz": 1.81}, "O10": {"Vzz_1e21_V_per_m2": 9.57, "asymmetry": 0.14, "isotope": "17O", "quadrupole_coupling_size_MHz": 5.93, "highest_NQR_line_MHz": 1.77}, "O11": {"Vzz_1e21_V_per_m2": 9.41, "asymmetry": 0.06, "isotope": "17O", "quadrupole_coupling_size_MHz": 5.83, "highest_NQR_line_MHz": 1.75}, "O12": {"Vzz_1e21_V_per_m2": 9.74, "asymmetry": 0.01, "isotope": "17O", "quadrupole_coupling_size_MHz": 6.03, "highest_NQR_line_MHz": 1.81}, "O13": {"Vzz_1e21_V_per_m2": 9.26, "asymmetry": 0.08, "isotope": "17O", "quadrupole_coupling_size_MHz": 5.73, "highest_NQR_line_MHz": 1.72}, "O14": {"Vzz_1e21_V_per_m2": 9.46, "asymmetry": 0.06, "isotope": "17O", "quadrupole_coupling_size_MHz": 5.86, "highest_NQR_line_MHz": 1.76}, "O15": {"Vzz_1e21_V_per_m2": 9.75, "asymmetry": 0.02, "isotope": "17O", "quadrupole_coupling_size_MHz": 6.03, "highest_NQR_line_MHz": 1.81}, "O16": {"Vzz_1e21_V_per_m2": 9.48, "asymmetry": 0.05, "isotope": "17O", "quadrupole_coupling_size_MHz": 5.87, "highest_NQR_line_MHz": 1.76}, "O17": {"Vzz_1e21_V_per_m2": 9.46, "asymmetry": 0.09, "isotope": "17O", "quadrupole_coupling_size_MHz": 5.86, "highest_NQR_line_MHz": 1.75}, "O18": {"Vzz_1e21_V_per_m2": 9.34, "asymmetry": 0.06, "isotope": "17O", "quadrupole_coupling_size_MHz": 5.78, "highest_NQR_line_MHz": 1.73}, "O19": {"Vzz_1e21_V_per_m2": 9.28, "asymmetry": 0.08, "isotope": "17O", "quadrupole_coupling_size_MHz": 5.74, "highest_NQR_line_MHz": 1.72}, "O20": {"Vzz_1e21_V_per_m2": 9.79, "asymmetry": 0.02, "isotope": "17O", "quadrupole_coupling_size_MHz": 6.06, "highest_NQR_line_MHz": 1.82}, "O21": {"Vzz_1e21_V_per_m2": 9.71, "asymmetry": 0.08, "isotope": "17O", "quadrupole_coupling_size_MHz": 6.01, "highest_NQR_line_MHz": 1.8}, "O22": {"Vzz_1e21_V_per_m2": 9.35, "asymmetry": 0.05, "isotope": "17O", "quadrupole_coupling_size_MHz": 5.79, "highest_NQR_line_MHz": 1.74}, "O23": {"Vzz_1e21_V_per_m2": 9.33, "asymmetry": 0.07, "isotope": "17O", "quadrupole_coupling_size_MHz": 5.77, "highest_NQR_line_MHz": 1.73}, "O24": {"Vzz_1e21_V_per_m2": 9.72, "asymmetry": 0.1, "isotope": "17O", "quadrupole_coupling_size_MHz": 6.01, "highest_NQR_line_MHz": 1.8}}}, "structure": {"cell": {"a": 8.654, "b": 8.657, "c": 8.932, "alpha": 61.06, "beta": 61.07, "gamma": 60.02}, "sites": [["Nb", "1a", 0, 0, 0], ["Nb", "1a", 0.215, 0.2179, 0.3508], ["Nb", "1a", 0.7167, 0.7195, 0.8455], ["V", "1a", 0.5015, 0.5002, 0.4964], ["P", "1a", 0.1128, 0.3921, 0.6725], ["P", "1a", 0.3263, 0.8846, 0.1798], ["P", "1a", 0.3902, 0.8229, 0.6735], ["P", "1a", 0.6091, 0.3282, 0.1791], ["P", "1a", 0.821, 0.1144, 0.6724], ["P", "1a", 0.8832, 0.6093, 0.1812], ["O", "1a", 0.0587, 0.4291, 0.2041], ["O", "1a", 0.0677, 0.2272, 0.8414], ["O", "1a", 0.1197, 0.3668, 0.5096], ["O", "1a", 0.1433, 0.9394, 0.1466], ["O", "1a", 0.2291, 0.8602, 0.8458], ["O", "1a", 0.2893, 0.4035, 0.65], ["O", "1a", 0.3088, 0.0565, 0.2083], ["O", "1a", 0.3458, 0.7117, 0.3399], ["O", "1a", 0.3597, 0.0059, 0.5132], ["O", "1a", 0.4005, 0.6601, 0.6482], ["O", "1a", 0.4267, 0.3088, 0.2092], ["O", "1a", 0.4909, 0.8618, 0.0052], ["O", "1a", 0.572, 0.7884, 0.6977], ["O", "1a", 0.6063, 0.346, 0.3385], ["O", "1a", 0.6382, 0.4949, 0.0062], ["O", "1a", 0.6525, 0.2885, 0.6553], ["O", "1a", 0.7149, 0.5977, 0.346], ["O", "1a", 0.771, 0.1469, 0.1431], ["O", "1a", 0.7879, 0.9415, 0.6984], ["O", "1a", 0.8548, 0.6422, 0.0096], ["O", "1a", 0.8655, 0.0657, 0.8407], ["O", "1a", 0.9356, 0.773, 0.1461], ["O", "1a", 0.9408, 0.5717, 0.7011], ["O", "1a", 0.9996, 0.127, 0.5076]], "relaxed_in": "r²SCAN+U (U = 1 eV on V)", "starting_structure": "a calculated one from the Materials Project"}, "ground_state": {"method": "r²SCAN+U", "program": "dft", "energy_above_hull_meV_per_atom": 0, "magnetic_order": "ferromagnetic", "kind_of_order_is_decided_in_this_method": false}, "notes_on_the_results": {"notes": ["By Löwdin's projections, Nb1's d orbitals hold 2.89 electrons, and dxy + dx²−y² − (dxz + dyz)/2 − dz² is +0.02, with z along the axis of Vzz; Nb2's d orbitals hold 2.88 electrons, and dxy + dx²−y² − (dxz + dyz)/2 − dz² is +0.02, with z along the axis of Vzz; Nb3's d orbitals hold 2.89 electrons, and dxy + dx²−y² − (dxz + dyz)/2 − dz² is +0.02, with z along the axis of Vzz. These counts move charge from anions to cations, so they compare only between sites with like neighbours, and to about 0.03 electron. A positive imbalance makes Vzz more positive, but uneven p orbitals, which aren't counted, often outweigh it.", "The remaining notes are on the crystal's structure and ground state.", "The crystal's structure is within 0.1 Å of space group R3.", "The crystal's relaxation began in space group R3 with 34 atoms in the primitive cell, and didn't keep that symmetry.", "The magnetic order is undecided, since the lowest states are too close to rank with confidence. The spins lie 8.7 Å or more apart and hardly couple, so they would be paramagnetic at all but the lowest temperatures.", "The electrons with a U may settle in several states, and this is the lowest that a search found in this cell."]}, "run_times": {"this_property": ["r²SCAN+U single point with electric field gradients (34 atoms, 120 k-points, spin-polarised): 2.4 min on 16 vCPUs (AMD EPYC).", "r²SCAN+U single point (34 atoms, 120 k-points, spin-polarised): 2.6 min on 16 vCPUs (AMD EPYC).", "Together these used 80 vCPU-minutes."]}}